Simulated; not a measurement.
{"formula": "AgCd2WO6", "space_group": "C2/m", "property": "refractive index and optical absorption", "method": {"name": "r²SCAN by independent particles, moved to HSE06's gap, without excitons, local fields, phonons or spin–orbit coupling", "program": "dft", "known_error": "We have no test on magnets, and in our tests on 54 other crystals with direct gaps over 1.2 eV, it missed the refractive index measured below the gap by 3% on average."}, "notes": ["The onsets share the error of HSE06's gap. We have no test on such magnets, and in our tests on 44 magnetic insulators of 3d metals HSE06 missed the measured gap by 0.7 eV on average.", "The remaining notes are on the crystal's structure and ground state.", "r²SCAN can choose the wrong magnetic order, or give one to a crystal that really has none."], "caution": "Some of these results are doubtful; see the notes after them.", "values": {"refractive_index_at_long_wavelengths": 2.46, "electronic_permittivity": 6.08, "refractive_index_at_589_nm": 1.91, "refractive_index_at_589_nm_by_polarisation": {"nearly perpendicular to the ac plane": 1.79, "at 11° from c": 1.6, "nearly perpendicular to the bc plane": 2.32}, "birefringence_at_long_wavelengths": 0.424, "birefringence_at_589_nm": 0.719, "abbe_number": null, "onset_of_direct_absorption_at_1_per_μm_eV": 2.01, "onset_above_band_gap_eV": 0.14, "onset_of_direct_absorption_at_10_per_μm_eV": 2.01, "direct_absorption_at_589_nm_per_μm": 34, "efficiency_of_an_ideal_solar_cell_0.5_μm_thick_by_direct_absorption_percent": 9.7}, "structure": {"cell": {"a": 10.269, "b": 5.517, "c": 5.205, "beta": 117.7}, "sites": [["Ag", "2a", 0, 0, 0], ["Cd", "4i", 0.2403, 0, 0.7015], ["W", "2d", 0, 0.5, 0.5], ["O", "4i", 0.3223, 0, 0.1571], ["O", "8j", 0.084, 0.2537, 0.3509]], "relaxed_in": "r²SCAN", "starting_structure": "a calculated one from the Alexandria database"}, "ground_state": {"method": "r²SCAN", "program": "dft", "energy_above_hull_meV_per_atom": 82, "magnetic_order": "antiferromagnetic"}, "notes_on_the_results": {"notes": ["Every transition is moved up by 1.21 eV, which makes the least direct gap 2.01 eV, as in HSE06. The band gap in HSE06 is 1.87 eV, and without phonons nothing is absorbed between the two.", "The transition across r²SCAN's least direct gap is weak: its Kane energy 2|p|²/m is 0.01 eV, as a mean over polarisations. No transition at that point up to 3.0 eV higher has a mean Kane energy of 1 eV. But absorption is strong just above that gap, so the transition across the least direct gap doesn't describe the edge.", "Up to 9 eV, the mean ε₂, smoothed by 0.1 eV, has peaks of 4.9 at 2.1 eV, 8.1 at 3.3 eV and 8.2 at 5.5 eV.", "Light of 589 nm lies above the direct gap, so the index there is the real part of a complex one, which we haven't tested and which can change fast with the wavelength. The mean index doesn't rise from 656 nm to 486, where it is 2.98 and 2.60, so it has no Abbe number.", "The mean indices, the absorption, its onsets and the efficiency are from n and k averaged over the three principal polarisations, whose permittivities are the eigenvalues of the complex tensor. The electronic permittivity is the mean of those eigenvalues in the static limit, and so needn't be the mean index squared. At 589 nm the three polarisations have indices of 1.63, 1.79 and 2.30, and coefficients 4πk/λ of 36, 64 and 1.0 per μm. The principal polarisations aren't all linear here, so their indices differ from those of linear ones, which give the birefringence. Where the polarisations differ much, a real film or powder can be far from their mean, depending on its grains' size and orientation. Strong transitions at lower photon energies push at least one polarisation's ε₁ near or below zero there. Local fields and those transitions' lifetimes would move and weaken that resonance, so the values at this wavelength are only rough.", "Sunlight (AM1.5G) offers 17.8 mA/cm² above the band gap of 1.87 eV, of which a film 500 nm thick on a mirror, with no reflection at its front, absorbs 6.8 by direct transitions. With only the radiative loss of a perfect absorber with that gap, a film's efficiency would be 9.7%. That is as uncertain as the absorption near the edge.", "The shift exceeds the gap that it corrects, so the strength of the absorption near the edge is uncertain. Where that absorption is strong, the index is uncertain too, even at long wavelengths. In a magnet one shift for all transitions is crude, and those within an ion's own shell, which colour many such crystals, are missing. If p, d or f levels of W form a band edge, spin–orbit coupling mixes them, which can brighten a weak or forbidden transition, though not one that parity forbids.", "The remaining notes are on the crystal's structure and ground state.", "Without a U, the gap in r²SCAN of a compound with moments on an open d shell can be several times too narrow."]}, "run_times": {"this_property": ["HSE06 single point with band energies (20 atoms, 32 k-points, bands at 8 k-points, spin-polarised): 3.7 min on 16 vCPUs (Intel Xeon).", "r²SCAN single point with independent-particle optics (20 atoms, 168 k-points, 177 bands, k·p interpolation between the k-points, spin-polarised): 62 s on 16 vCPUs (AMD EPYC).", "r²SCAN single point with independent-particle optics (20 atoms, 168 k-points, 1 k-point for the optics, 36 empty bands, spin-polarised): 1.7 min on 16 vCPUs (Intel Xeon).", "Together these used 1.7 vCPU-hours."]}}